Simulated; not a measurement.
{"title": "The binding of W–C pairs in Cu", "host": {"structure": "face-centred cubic", "space_group": "Fm-3m (225)", "sites_in_the_supercell": 108, "its_shortest_side_Å": 10.7}, "method": "Plane-wave PAW DFT in VASP 6.6.1, at 0 K and with no zero-point energy, in one periodic supercell of the ideal crystal. The learned potential PET-MAD proposed starts, and r²SCAN relaxed them. PBEsol and RPBE are single points on those structures, scaled to each one's own volume, and might themselves prefer others. All three share r²SCAN's corrections for a denser k-mesh and for elastic images. Relaxations were at a fixed lattice, at 420 eV on a 2×2×2 shifted mesh. The pairs' began shaken, and any symmetry that they nearly ended with was then made exact. The guests' values are from final single points at 500 eV, on a 4×4×4 shifted mesh, with Gaussian smearing of 0.2 eV extrapolated to none. The denser mesh is 6×6×6 shifted, with r²SCAN's density held, so VASP warns of its stress and forces, which aren't used. The potential relaxed 33 placings of the pair, and r²SCAN 2 of those: the nearest few, and the potential's lowest. So a lower form, or a bound one further apart, can have been missed. Sites are compared without the correction for images, with a replaced atom going to the bulk. Alone, W was relaxed with spin. No lone moment over 0.15 μB lasted, and the pairs ran without spin. A run with spin began with a few cycles of PBEsol+U, which aren't meant to converge, so that its moments started full. No value has a U.", "definitions": "A binding energy is the total energy of the two lone guests' cells, less that of the pair's cell and the perfect one, so it's positive where they attract. It's corrected for each cell's elastic energy with its periodic images, by point dipoles in an anisotropic continuum, from r²SCAN's stresses and stiffness in all three methods. Each guest is on the site that r²SCAN found lowest for it alone, of those listed as tried, and may shift in a pair. Only the lowest place of each sort is given, and another, such as a second kind of void, can lie within 0.03 eV. The host lacks only the atoms that the guests replace. No further vacancy, antisite or third guest takes part, and nothing precipitates, though any of those may lie far lower. Spins are collinear, with no spin–orbit coupling. A relaxation volume is that by which the free crystal would swell, and a moment is that in the atom's own sphere. A guest's neighbours are the host's atoms up to 0.35 Å beyond its nearest. A lone guest's offset of under 0.1 Å from its site may only be left from a shaken start.", "lab_check": "Pairs of a substitutional and an interstitial guest missed our mark against measurements. For O with Ti, V and Ta in Nb, r²SCAN binds too weakly by 0.19, 0.14 and 0.24 eV (27, 25 and 80%), so its mean error is 37% of their mean binding, where the mark was 30%. The signs and the order are right. Those measurements (Lauf and Altstetter, Acta Metall. 27, 1979) rest on a model of trapping in alloys of a few per cent. No other host, and no interstitial but O, was checked.", "known_errors": "The cell's size is probably the largest error. Going from 108 to 256 atoms moved r²SCAN's binding energy of the closest pair by 0.004 eV (2%) for Al–Al in Cu and 0.005 (10%) for Cu–Cu in Al, but by 0.08 (48%) for Ti–O in Al, whose greatest fell by 0.06 (60%). So one of under about 0.1 eV may be the cell's, even where the methods agree. Relaxing at the coarser settings can leave 0.02 eV, which is 20% of a weak binding of 0.1 eV. In five cases, denser meshes moved r²SCAN's by up to 0.024 eV (at most 14% of a case's largest), and the other two methods', with the shared correction, by up to 0.04 (at most 42%). In two, a higher cutoff with harder datasets moved them by up to 0.008 eV (5%). Those tests moved a lone guest's relaxation volume by up to 1.3 Å³ (20%). A harder search with the same potential, from another seed, found no lower pair in 6 of 6 cases. All these tests were in Al or Cu, but for one of the self-consistent mesh in Mo. Halving the smearing moves a binding energy by 0.005 eV on average (5% of a weak one), and by up to 0.025. No second code has repeated these values.", "host's_volume_per_atom_Å³": {"r²SCAN": 11.39, "PBEsol": 11.31, "RPBE": 12.41}, "lone_guests_in_r²SCAN": {"W": {"site": "in place of Cu", "neighbours_Å": "12 Cu at 2.57", "off_its_site_Å": 0.0, "Bader_charge": 0.55, "moment_μB": 0.0, "relaxation_volume_Å³": 5.9, "principal_elastic_dipoles_eV": [6.0, 6.0, 6.0]}, "C": {"site": "between the sites", "other_sites_tried_eV_above_it": {"off-centre in a vacancy of Cu": 0.98}, "neighbours_Å": "6 Cu at 1.91", "Bader_charge": -0.93, "relaxation_volume_Å³": 9.6, "principal_elastic_dipoles_eV": [9.8, 9.8, 9.8]}}, "pairs": [{"distance_Å": 1.9, "binding_energy_eV": {"r²SCAN": 1.232, "PBEsol": 1.163, "RPBE": 1.3}, "of_which_the_corrections_eV": {"for_images": 0.032, "to_the_densest_mesh": -0.026}, "r²SCAN": {"shared_neighbours": 4, "change_in_relaxation_volume_Å³": 0.8, "host's_largest_move_Å": 0.17, "W": {"neighbours_Å": "4 Cu at 2.55, 4 Cu at 2.61, 4 Cu at 2.74", "off_its_site_Å": 0.11, "Bader_charge": 0.82}, "C": {"neighbours_Å": "1 Cu at 1.90, 4 Cu at 1.95", "Bader_charge": -1.09}}}, {"distance_Å": 4.09, "binding_energy_eV": {"r²SCAN": 0.03, "PBEsol": 0.028, "RPBE": 0.048}, "of_which_the_corrections_eV": {"for_images": 0.022, "to_the_densest_mesh": -0.01}, "r²SCAN": {"shared_neighbours": 1, "change_in_relaxation_volume_Å³": 0.2, "host's_largest_move_Å": 0.16, "W": {"neighbours_Å": "1 Cu at 2.54, 1 Cu at 2.55, 2 Cu at 2.56, 4 Cu at 2.57, 4 Cu at 2.59", "off_its_site_Å": 0.03, "Bader_charge": 0.55}, "C": {"neighbours_Å": "1 Cu at 1.88, 1 Cu at 1.89, 2 Cu at 1.91, 2 Cu at 1.92", "Bader_charge": -0.94}}}], "greatest_binding_energy_of_these_eV": {"r²SCAN": 1.232, "PBEsol": 1.163, "RPBE": 1.3}, "the_methods'_agreement": {"the_closest_form": "attracts in r²SCAN, PBEsol and RPBE", "each_method's_lowest_form": "attracts in r²SCAN, PBEsol and RPBE", "methods_that_prefer_another_form_than_r²SCAN's_by_over_0.02_eV": "none"}, "pairing_constant": {"about": "The number of pairs over the product of the lone guests' numbers, all three counted per host atom, in a dilute solution at equilibrium. It's summed over the listed forms that bind, each by its number of orientations, and has no vibrational or magnetic entropy, so it's good only to an order of magnitude at best. It's less sure where a lone guest rattles on its site, as F does in Cu, whose 24 orientations could as well count as one. The guests may not move fast enough to reach it.", "log10_at_100_°C": {"r²SCAN": 17.4, "PBEsol": 16.5, "RPBE": 18.3}, "log10_at_400_°C": {"r²SCAN": 10.0, "PBEsol": 9.5, "RPBE": 10.5}}, "atoms_near_r²SCAN's_lowest_pair_Å": "W 0.00 0.00 0.00; C 0.00 0.00 1.90; Cu 0.00 0.00 3.81; Cu 1.95 0.00 1.92; Cu -1.95 0.00 1.92; Cu 0.00 1.95 1.92; Cu 0.00 -1.95 1.92; Cu 1.87 0.00 -1.73; Cu -1.87 0.00 -1.73; Cu 0.00 1.87 -1.73; Cu 0.00 -1.87 -1.73; Cu 1.84 1.84 0.07; Cu -1.84 1.84 0.07; Cu 1.84 -1.84 0.07; Cu -1.84 -1.84 0.07; Cu 1.81 1.81 3.71; Cu -1.81 1.81 3.71; Cu 1.81 -1.81 3.71; Cu -1.81 -1.81 3.71", "run_times": ["a reference's energy against its size, by r²SCAN in VASP (1 atoms): 138 s on 32 vCPUs (AMD EPYC).", "a reference's energy against its size, by PBEsol in VASP (1 atoms): 50 s on 32 vCPUs (AMD EPYC).", "a reference's energy against its size, by RPBE in VASP (1 atoms): 55 s on 32 vCPUs (AMD EPYC).", "a relaxation by r²SCAN at the quick settings, in VASP, 8 runs (108 to 109 atoms): 539 to 4,965 s each on 32 vCPUs (AMD EPYC, Intel Xeon).", "the strained host, for its stiffness, by r²SCAN in VASP, 6 runs (1 atoms): 391 to 592 s each on 32 vCPUs (AMD EPYC).", "tests of the perfect cell for a distortion and a moment, by r²SCAN in VASP (108 atoms): 4,659 s on 32 vCPUs (AMD EPYC).", "a single point by r²SCAN at the final settings, and on a denser mesh with its density held, in VASP, 6 runs (108 to 109 atoms): 1,331 to 14,219 s each on 32 vCPUs (AMD EPYC, Intel Xeon).", "a search with the learned potential PET-MAD, 6 runs: 30 to 161 s each on 8 vCPUs (AMD EPYC, Intel Xeon).", "a single point by PBEsol at the final settings, in VASP, 5 runs (108 to 109 atoms): 366 to 2,630 s each on 32 vCPUs (AMD EPYC, Intel Xeon).", "a single point by RPBE at the final settings, in VASP, 5 runs (108 to 109 atoms): 449 to 2,679 s each on 32 vCPUs (AMD EPYC, Intel Xeon)."]}